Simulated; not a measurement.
{"formula": "Rb2UI4Br2", "space_group": "C2/m", "property": "band gap", "method": {"name": "HSE06, without phonons or spin–orbit coupling", "program": "dft", "known_error": "We have no test on such magnets, and in our tests on four magnetic dioxides of actinides HSE06 missed the measured gap by 0.3 eV on average."}, "notes": ["Whether the gap is direct is judged in the zone of the magnetic cell, which is twice as large as the crystal's primitive cell and folds its bands.", "Spin–orbit coupling, which is left out, splits a partly filled f shell, and may change this gap markedly.", "The remaining notes are on the crystal's structure and ground state.", "The ground state's moments on uranium are the spins alone, without the orbital moments that spin–orbit coupling brings. The real moments on uranium, and their order, may be quite different, or they may vanish.", "r²SCAN+U can choose the wrong magnetic order, or give one to a crystal that really has none."], "caution": "The crystal's structure or ground state is in some doubt; see the notes after the results.", "structure": {"cell": {"a": 13.623, "b": 8.426, "c": 6.871, "beta": 98.64}, "sites": [["Rb", "4i", 0.3417, 0, 0.7281], ["U", "2a", 0, 0, 0], ["I", "8j", 0.1017, 0.2558, 0.7907], ["Br", "4i", 0.156, 0, 0.3036]], "relaxed_in": "r²SCAN+U (U = 1 eV on uranium)", "starting_structure": "a calculated one from the Alexandria database"}, "values": {"band_gap_eV": 2.6, "gap_type": "direct", "least_direct_gap_eV": 2.6, "band_gap_with_spin_orbit_eV": null, "sizes_of_the_largest_moments_within_atomic_spheres_μB": {"U": 1.95}}, "ground_state": {"method": "r²SCAN+U", "program": "dft", "energy_above_hull_meV_per_atom": 19, "band_gap_eV": 1.57, "band_gap_with_spin_orbit_eV": 1.29, "magnetic_order": "antiferromagnetic", "kind_of_order_is_decided_in_this_method": false}, "notes_on_the_results": {"notes": ["HSE06 with spin–orbit coupling isn't set up here for magnets. The change that the coupling makes in r²SCAN+U would leave a gap of 2.32 eV, but what it does to this partly filled shell there needn't hold in HSE06.", "The remaining notes are on the crystal's structure and ground state.", "The magnetic order is undecided, since the lowest states are too close to rank with confidence.", "The gap depends on the order: in r²SCAN+U and on the same k-points, another state, with a net moment of 2.0 μB per formula unit, has a gap that is 0.12 eV narrower."]}, "run_times": {"this_property": ["HSE06 single point with band energies, 2 runs (18 atoms, 12 k-points, bands at 7 k-points, spin-polarised): 17 to 32 min each on 32 vCPUs (Intel Xeon).", "PBEsol+U single point, 2 runs (18 atoms, 4 k-points, spin-polarised): 31 to 42 s each on 4 vCPUs (Intel Xeon).", "PBEsol+U search for the lowest filling of the orbitals (18 atoms, 4 k-points, spin-polarised, light settings): 4.0 min on 4 vCPUs (Intel Xeon).", "Together these used 26 vCPU-hours."]}}